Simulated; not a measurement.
{"formula": "GaAlAs2", "space_group": "P-4m2", "property": "spin–orbit splittings at the band edges", "method": {"name": "r²SCAN with spin–orbit coupling", "program": "dft", "known_error": "In our tests on 11 semiconductors with no atom heavier than tellurium, r²SCAN's split-off energies were typically 5% under the measured ones (in Carrier and Wei, arXiv:cond-mat/0403409), while its gaps are usually too narrow, and its spin splittings have had only one test against measurement (Sakano et al., arXiv:1205.3005)."}, "notes": ["The bands, and so the gap, were made self-consistent with spin–orbit coupling, with no atom moved.", "The remaining notes are on the crystal's structure and ground state.", "The gap in r²SCAN is typically 20 to 30% too narrow, by our tests."], "structure": {"cell": {"a": 4.014, "c": 5.667}, "sites": [["Ga", "1a", 0, 0, 0], ["Al", "1c", 0.5, 0.5, 0.5], ["As", "2g", 0, 0.5, 0.2506]], "relaxed_in": "r²SCAN", "starting_structure": "a calculated one from the Open Quantum Materials Database"}, "values": {"r²SCAN_gap_without_the_coupling_eV": 1.47, "r²SCAN_gap_with_the_coupling_eV": 1.37, "valence_top_at": "Γ", "conduction_bottom_at": "R", "valence_split_off_energy_eV": 0.31, "valence_spin_splitting_meV": 0, "valence_spin_splitting_coefficient_α_eV_Å": "under 0.05", "conduction_spin_splitting_meV": 1, "conduction_spin_splitting_coefficient_α_eV_Å": 0.11}, "ground_state": {"method": "r²SCAN", "program": "dft", "energy_above_hull_meV_per_atom": 4, "magnetic_order": "none"}, "notes_on_the_results": {"notes": ["Without the coupling, the valence edge at Γ has three levels within 33 meV. With it, the second pair of levels there lies 22 meV lower than the first, and the third 320 meV lower. That fits one threefold level which the crystal field has split, with a split-off energy of 308 meV, though the levels' orbitals weren't examined.", "Without the coupling, the conduction edge isn't a threefold level that lies clear of the other bands, so it gets no split-off energy.", "Spins at the valence edge: the band's two branches lie within 1 meV of each other. Near Γ they have no splitting that is linear in k, or one with a coefficient under 0.05 eV Å.", "Spins at the conduction edge: the band's two branches lie within 1 meV of each other. Near R they part by 2αk, with a linear coefficient α of 0.11 eV Å across [0 0 1] and next to nothing along it. The spins circle round the point at right angles to k, in Rashba's pattern. Their component along any one axis makes up at most 56% of their squared length, with each direction of k weighted by its splitting squared. The points that are equivalent to it, or nearly, have other axes, and over them all the share is 50%."]}, "run_times": {"this_property": ["r²SCAN+SOC single point with band energies (4 atoms, 96 k-points, with a search for the band edges): 30 s on 16 vCPUs (AMD EPYC)."]}}